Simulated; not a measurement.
{"film": "amorphous Ga₂O₃", "defect": "an oxygen vacancy", "method": "Plane-wave PAW DFT in VASP 6.6.1, with the potentials In_d, Ga_d_GW, Zn, O and H, at 450 eV, in a periodic amorphous cell of about 72 metal atoms, made self-consistent at the one k-point (¼, ¼, ¼). Each run begins with a rough one in PBEsol, which in a charged cell gives a BRMIX warning, as it starts from neutral atoms. Every run is a single point at a structure that r²SCAN relaxed in our DFT code, in a cell that a learned potential had quenched. A defect's structure is a minimum from a search about one site. It needn't be the lowest there, nor its charge the stable one. The cell has one defect for about 100 O, and a uniform background cancels any charge. Its O are matched to the perfect film's by the least movement, which also names any vacant site, and a distance from the defect is from the nearest of that site and its H. r²SCAN and LAK are meta-GGAs, and HSE06 is a screened hybrid. A shift is a core electron's binding energy, as XPS sees it, less its element's mean in the perfect cell. An initial-state shift has no hole, and is that of the depth of r²SCAN's 1s level, for the metals too. A shift with the hole comes from the cost in total energy of taking an electron from one atom's O 1s, In 3d, Ga 2p or Zn 2p shell and out of the cell, while the valence electrons relax, without spin, and the atoms and the other core electrons are held. That cost less the 1s level's depth is set against its mean over eight O, or two atoms of that metal, drawn at random from the perfect cell, and the difference is added to the initial-state shift. A defect's cell is aligned with the perfect one on the levels of the half of the atoms that lie furthest from the defect. The atoms described are any hydroxyl's O, the nearest metal to any H on metal and, where electrons are trapped, the nearby metal or pair of metals whose spheres gain most s electrons in r²SCAN. Beside an H, those must also match the metals that hold the electrons in our DFT code. If that leaves no O or no metal, the most changed one is added, which is that within 4 Å whose 1s level the defect moves most, up or down. In, Ga and Zn count as bonded to O within 2.65, 2.35 and 2.5 Å, and to H within 2.45, 2.2 and 2.25, and H to O within 1.3.", "film's_making": "The film is modelled by 8 cubic, periodic and stoichiometric cells of 180 atoms, with no surface and no hydrogen of their own. A learned potential cooled each from a melt, at 10 K/ps from 1,900 to 700 K, at no pressure. r²SCAN relaxed the cells to zero pressure, though a cube keeps a shear stress of about 1 GPa, and aged them: it put a vacancy (neutral, and +2) or a proton at each O, or a hydride beside each metal atom, relaxed, undid that and relaxed again, and kept any form that was over 0.04 eV lower with no O–O or metal–metal bond. A wider search can still find lower ones. A sputtered or ALD film isn't made so, and its structure may differ.", "known_errors": "An initial-state shift can have the wrong sign beside a defect: in our first 450 or so defects, r²SCAN's hole added 0.4 to 1.0 eV at a hydroxyl, and took 0.3 to 1.0 eV from a metal with trapped electrons, 0.2 ± 0.1 from a hydride's metal and 0.1 ± 0.2 from an O beside a vacancy. Beside a charged defect that was alone, with no free carriers, the shifts would be roughly 0.2 eV higher for each positive charge and lower for each negative one, which can be 100% of them, and that isn't added. The few drawn atoms leave the zero of the shifts with a hole unsure by about 0.04 eV, or 8% of a shift of 0.5 eV. In five defects' cells, a cutoff of 600 eV or four k-points moved r²SCAN's shifts by at most 0.01 eV, or 2% of their mean size. Between gases, such shifts were within about 5% of those of PySCF with all electrons, though each metal had only two or three gases. No larger cell was tried, and no second code has repeated a film.", "lab_check": "Against hydroxyls' measured O 1s shifts in eight crystalline hydroxides and oxyhydroxides, r²SCAN's were 14% (0.16 eV) off on average, mostly too small, which passes our bar of 25%. LAK's and HSE06's were 12% off. In amorphous InGaZnO₄, ZnGa₂O₄ and ZnAl₂O₄, seven separations of O 1s from a metal's line, less the same in that metal's own oxide, were 92% (0.23 eV) off in r²SCAN, which misses that bar, though the sources themselves scatter by 0.1 to 0.3 eV. The shifts of metal–metal bonds in GaSe and InSe had the right sign and were 33% too small, but are too few for a test. No shift at a vacancy or a hydride was checked.", "series": "XPS shifts: oxygen vacancies in amorphous Ga₂O₃", "cell": {"name": "cell 5, site 165", "atoms_with_no_defect": "Ga72 O108", "side_Å": 12.87, "film's_density_g/cm³": 5.26}, "charge": "0", "metals_about_the_vacant_site_in_the_perfect_film": "Ga3", "atoms_within_4_Å_of_the_defect_or_described_below,_by_their_numbers_in_this_cell,_xyz_in_Å": "the vacant site: 0.00 0.00 0.00; Ga 20: -1.67 0.02 0.10; Ga 4: 0.49 -0.93 1.30; Ga 41: 0.91 -0.47 -1.87; O 106: -1.39 1.85 -0.19; O 119: 2.36 0.26 -0.97; O 108: -0.16 -1.99 -1.76; O 93: -0.68 0.57 2.66; O 143: 2.30 -0.51 1.59; O 126: 0.10 1.03 -2.67; O 80: -2.23 -1.78 0.41; O 168: 0.86 -2.74 0.52; O 130: -2.55 -0.25 -1.66; Ga 22: -0.54 2.54 -1.65; Ga 27: -0.91 -3.07 -0.26; Ga 2: 3.01 1.02 0.68; O 75: -3.19 0.81 1.05; O 142: 0.26 -1.98 3.04; O 160: 0.84 3.42 -0.90; O 115: 2.20 2.50 1.48; Ga 42: -0.11 2.24 3.10; Ga 59: -2.86 2.63 0.75", "atoms": [{"line": "O 1s of atom 93", "is": "the most changed O within 4 Å", "neighbours_(and_how_many_O_each_metal_has)": "Ga at 1.82 Å (4 O), Ga at 1.84 Å (5 O), Ga at 2.34 Å (4 O)", "from_the_defect_Å": 2.8, "in_the_perfect_film": "Ga at 1.84 Å (4 O), Ga at 1.86 Å (5 O), Ga at 2.04 Å (5 O)", "moved_from_there_Å": 0.27, "initial-state_shift_in_r²SCAN_eV": -0.52, "of_which_the_change_from_the_perfect_film_eV": -0.47, "shift_with_the_hole_eV": {"r²SCAN": -0.82, "LAK": -0.82, "HSE06": -0.85}}, {"line": "Ga 2p of atom 4", "is": "a metal with a share of the trapped electrons", "neighbours": "O at 1.88, 2.01, 2.04 and 2.34 Å; nearest metal Ga at 2.64 Å", "from_the_defect_Å": 1.67, "in_the_perfect_film": "O at 1.86, 1.88, 1.97, 1.98 and 2.04 Å; nearest metal Ga at 2.95 Å", "moved_from_there_Å": 0.23, "s_electrons_gained_in_r²SCAN": 0.17, "initial-state_shift_in_r²SCAN_eV": -0.19, "of_which_the_change_from_the_perfect_film_eV": -0.02, "shift_with_the_hole_eV": {"r²SCAN": -0.79, "LAK": -0.77, "HSE06": -0.86}}, {"line": "Ga 2p of atom 20", "is": "a metal with a share of the trapped electrons", "neighbours": "O at 1.87, 1.91, 1.96 and 1.99 Å; nearest metal Ga at 2.64 Å", "from_the_defect_Å": 1.67, "in_the_perfect_film": "O at 1.88, 1.88, 1.89, 1.90 and 1.92 Å; nearest metal Ga at 2.93 Å", "moved_from_there_Å": 0.29, "s_electrons_gained_in_r²SCAN": 0.05, "initial-state_shift_in_r²SCAN_eV": -0.38, "of_which_the_change_from_the_perfect_film_eV": 0.26, "shift_with_the_hole_eV": {"r²SCAN": -0.86, "LAK": -0.91, "HSE06": -0.93}}], "other_atoms_within_4_Å": {"columns": "the atom (and its neighbours), its distance from the defect in Å, its initial-state shift in r²SCAN, and the change in that from the perfect film, in eV", "rows": ["Ga 41 (4 O, was 5 O) 2.13 0.12 0.60", "O 106 (Ga3, was Ga4) 2.32 -0.55 -0.19", "O 119 (Ga3) 2.56 -0.34 0.37", "O 108 (Ga3) 2.66 -0.14 0.33", "O 143 (Ga3) 2.84 -0.01 0.04", "O 126 (Ga3) 2.86 0.16 0.27", "O 80 (Ga3) 2.88 -0.06 -0.09", "O 168 (Ga3) 2.92 -0.38 -0.07", "O 130 (Ga3) 3.06 -0.27 0.03", "Ga 22 (4 O) 3.07 -0.18 -0.04", "Ga 27 (6 O) 3.21 -0.25 0.07", "Ga 2 (5 O) 3.25 -0.19 0.08", "O 75 (Ga3) 3.45 -0.28 -0.36", "O 142 (Ga4) 3.63 0.12 -0.09", "O 160 (Ga3) 3.63 -0.81 -0.09", "O 115 (Ga3) 3.65 -0.47 -0.07", "Ga 42 (4 O) 3.82 -0.32 -0.28", "Ga 59 (5 O) 3.96 -0.11 -0.14"]}, "initial-state_shifts_in_r²SCAN_of_the_cell's_107_O": {"mean_change_from_the_perfect_film_of_the_13_within_4_Å_eV": -0.03, "greatest_eV": {"here": 1.27, "at_the_same_sites_in_the_perfect_film": 1.3}, "number_over_+0.8_eV": {"here": 1, "at_the_same_sites_in_the_perfect_film": 1}}, "mean_seconds_for_one_hole_on_16_vCPUs,_with_the_last_two_starting_from_r²SCAN's_orbitals": {"the start in PBEsol": 325, "r²SCAN": 459, "LAK": 444, "HSE06": 2752}, "run_times": ["r²SCAN ground state, with core levels and field gradients, in VASP, 2 runs (179 to 180 atoms): 764 to 782 s each on 16 vCPUs (AMD EPYC).", "single points with a core hole in r²SCAN, then LAK, then HSE06, in VASP, 3 runs (179 atoms): 3,293 to 5,163 s each on 16 vCPUs (AMD EPYC, Intel Xeon).", "LAK ground state, with core levels and field gradients, in VASP (179 atoms): 521 s on 16 vCPUs (AMD EPYC).", "HSE06 ground state, with core levels and field gradients, in VASP (179 atoms): 2,867 s on 16 vCPUs (Intel Xeon)."]}